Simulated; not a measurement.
{"material": "amorphous Ta₈₇Hf₁₃ oxide", "family": "optical oxide films and glasses", "design": {"base": "Ta", "second": "Hf", "second_percent": 13, "third": null, "third_percent": 0, "fourth": null, "fourth_percent": 0}, "nominal_atomic_percent": {"Hf": 3.78, "O": 70.89, "Ta": 25.33}, "method": "One cell of this glass, which learned potentials quenched from the melt and DFT then relaxed. One cell's values scatter about the glass's. Springs kept the hot anions from pairing. So fast a quench leaves more disorder than a real glass has, and the composition may really crystallise or unmix. VASP then calculated the cells in r²SCAN+rVV10 at one k-point, without spin. A cell counts as relaxed if no force is over 0.15 eV/Å. A learned potential proposes how the ions follow a strain or a field, and directions in which it slides are pinned. That can leave one cell's modulus a fifth too high. The moduli are Voigt's averages, an upper bound. Neighbours are counted within 1.32 times the cation's usual distance to its three nearest anions, and their means are over the cations. The mean bond length averages each kind of bond's median. The formation energy is from the elements' crystals and molecules, whose runs had their own cutoff and k-meshes, with no correction. The electrons' responses are plain r²SCAN's. The spectrum is of independent electrons on a finer mesh, with the empty bands raised by HSE06's shift. Tauc's line is fitted where α is 30,000 to 200,000 per cm, and no gap is given where it ends well below the cells' lowest transitions. The index is at 633 nm, from ε∞ in a finite field, with that spectrum's dispersion.", "check_against_measurements": {"summary": "Against measurements on dense films and bulk glasses of oxides and oxynitrides, this method's mean error, and its root-mean-square error in a change, were: density 1% low and 5% (45 cases); Young's modulus 18% low and 21% (29 cases); index 1% high and 3% (34 cases); dielectric constant κ 3% low and 37% (76 cases); Tauc gap 13% low and 23% (31 cases, and 1 with no value). Over amorphous materials of all sorts, they were 1% high and 2% for 50 bond lengths, and 1% high and 13% for 53 coordination numbers. No formation energy or thermal conductivity was compared.", "properties": {"density": {"bar": "met", "least_change_taken_as_resolved": "12%"}, "Young's modulus": {"bar": "missed, with an error in a change of 21% (23% among films), against a bar of 11% and 64% for predicting no change", "least_change_taken_as_resolved": "26%"}, "refractive index": {"bar": "missed, with an error in a change of 4.1% among films, against a bar of 3.5% and 19% for predicting no change", "least_change_taken_as_resolved": "7%"}, "dielectric constant κ": {"bar": "missed, with an error in a change of 37% (45% among films), against a bar of 15% and 90% for predicting no change", "least_change_taken_as_resolved": "57%"}, "Tauc gap": {"bar": "missed, with an error in a change of 23%, against a bar of 9% and 39% for predicting no change", "least_change_taken_as_resolved": "26%"}, "mean bond length": {"bar": "missed, with an error in a change of 2.7% among films, against a bar of 2% and 22% for predicting no change", "least_change_taken_as_resolved": "4%"}, "mean coordination number": {"bar": "missed, with an error in a change of 13% (15% among films), against a bar of 10% and 69% for predicting no change", "least_change_taken_as_resolved": "17%"}}}, "atoms_in_the_cell": {"Hf": 4, "O": 73, "Ta": 26}, "density_g_per_cm3": 7.974, "youngs_modulus_gpa": 101.151, "mean_coordination": 5.767, "mean_bond_length_angstrom": 1.98, "formation_energy_ev_per_atom": -3.102, "static_dielectric_constant": 21.363, "refractive_index": 2.13, "tauc_gap_ev": 4.702, "bulk_modulus_gpa": 80.086, "shear_modulus_gpa": 39.221, "electronic_dielectric_constant": 4.352, "hse06_gap_between_levels_at_gamma_ev": 4.74, "failures": [], "structure_from_the_learned_potential": {"cubic_cell_side_angstrom": 11.168, "positions_angstrom": {"Hf": [[4.477, 5.933, 1.767], [10.996, 4.058, 0.873], [9.268, 2.657, 3.434], [1.483, 7.248, 11.043]], "O": [[7.506, 5.348, 4.387], [1.521, 8.775, 6.021], [5.434, 7.25, 5.388], [1.867, 0.89, 1.069], [10.532, 7.974, 7.174], [7.933, 9.804, 9.332], [7.314, 9.402, 0.816], [6.538, 4.601, 1.746], [9.011, 7.625, 9.089], [3.351, 7.054, 3.737], [6.107, 7.186, 2.181], [4.275, 9.41, 1.994], [2.621, 8.59, 8.501], [4.403, 2.102, 4.699], [10.184, 2.224, 8.086], [4.965, 4.507, 8.742], [1.469, 1.8, 8.489], [3.291, 4.222, 1.669], [8.007, 2.166, 1.804], [10.551, 4.451, 8.825], [9.235, 7.184, 3.015], [2.021, 2.212, 3.356], [5.012, 5.321, 11.036], [0.268, 6.627, 4.7], [6.092, 1.095, 0.062], [9.193, 4.542, 2.265], [6.614, 6.102, 7.708], [6.852, 8.937, 3.957], [6.198, 11.154, 2.753], [9.876, 8.761, 0.099], [1.748, 10.588, 3.656], [0.096, 6.19, 0.859], [3.741, 9.45, 4.625], [0.579, 4.926, 2.938], [2.944, 6.51, 6.645], [6.481, 7.262, 10.062], [2.497, 4.198, 8.374], [3.023, 7.318, 1.301], [5.319, 4.612, 6.029], [1.476, 9.266, 11.148], [0.527, 5.562, 6.949], [8.416, 5.232, 9.281], [10.443, 1.106, 4.011], [8.279, 6.601, 0.709], [10.739, 9.936, 9.008], [7.742, 8.824, 6.593], [5.193, 2.411, 2.398], [10.105, 3.926, 4.744], [8.026, 1.395, 9.376], [4.744, 4.964, 3.587], [0.126, 0.758, 10.208], [2.651, 5.937, 10.296], [7.742, 3.531, 7.403], [10.787, 10.865, 1.648], [9.454, 10.97, 7.171], [6.017, 10.983, 5.454], [2.844, 0.001, 9.699], [0.952, 3.157, 6.132], [1.275, 3.395, 10.801], [6.968, 3.611, 10.394], [5.089, 9.02, 7.379], [0.556, 6.978, 9.13], [0.956, 8.268, 2.581], [0.804, 0.164, 6.521], [5.448, 0.441, 8.372], [2.594, 4.534, 4.68], [10.869, 2.465, 2.015], [5.243, 9.811, 10.072], [9.606, 3.294, 10.869], [8.976, 5.847, 6.643], [3.728, 2.525, 10.544], [3.392, 10.949, 6.932], [7.514, 2.212, 4.443]], "Ta": [[0.675, 0.883, 2.782], [0.844, 3.527, 7.916], [4.036, 10.093, 8.647], [6.517, 2.728, 0.994], [4.158, 5.879, 5.275], [3.571, 4.345, 9.975], [11.024, 6.769, 2.858], [6.053, 9.053, 5.79], [6.601, 0.074, 9.729], [1.52, 7.481, 7.446], [8.739, 3.155, 9.231], [6.455, 5.445, 9.54], [7.792, 5.809, 2.571], [2.854, 8.674, 2.997], [7.214, 4.959, 6.349], [3.556, 3.303, 3.326], [2.26, 10.407, 5.612], [0.602, 4.73, 4.97], [2.07, 1.538, 10.533], [6.154, 9.285, 2.298], [9.152, 9.234, 7.808], [11.068, 10.175, 11.099], [8.064, 8.061, 10.815], [5.976, 1.208, 4.187], [11.031, 0.51, 8.117], [9.957, 6.182, 8.162]]}}, "structure_relaxed_by_dft": {"cubic_cell_side_angstrom": 11.111, "positions_angstrom": {"Hf": [[4.403, 5.987, 1.758], [10.943, 4.05, 0.898], [9.192, 2.65, 3.452], [1.366, 7.295, 10.97]], "O": [[7.441, 5.285, 4.347], [1.562, 8.777, 6.019], [5.439, 7.172, 5.331], [1.724, 0.781, 1.015], [10.502, 7.918, 7.093], [7.958, 9.748, 9.277], [7.364, 9.388, 0.788], [6.518, 4.569, 1.714], [8.97, 7.579, 8.992], [3.33, 7.04, 3.709], [6.069, 7.173, 2.136], [4.277, 9.412, 1.965], [2.615, 8.475, 8.536], [4.273, 2.035, 4.639], [10.152, 2.248, 8.024], [4.863, 4.459, 8.789], [1.511, 1.783, 8.443], [3.305, 4.208, 1.535], [7.986, 2.154, 1.801], [10.515, 4.431, 8.837], [9.152, 7.179, 3.033], [1.981, 2.194, 3.234], [4.987, 5.384, 10.997], [0.299, 6.596, 4.687], [6.074, 1.053, 0.103], [9.173, 4.538, 2.273], [6.537, 6.038, 7.637], [6.825, 8.9, 3.917], [6.207, 0.012, 2.75], [9.958, 8.647, 0.024], [1.766, 10.524, 3.605], [0.063, 6.162, 0.875], [3.791, 9.428, 4.6], [0.586, 4.887, 2.927], [2.905, 6.461, 6.577], [6.493, 7.249, 9.988], [2.453, 4.252, 8.458], [2.965, 7.377, 1.304], [5.259, 4.519, 5.974], [1.512, 9.307, 0.03], [0.508, 5.505, 6.92], [8.364, 5.203, 9.211], [10.341, 1.084, 4.036], [8.277, 6.545, 0.695], [10.743, 9.885, 8.914], [7.7, 8.774, 6.543], [5.164, 2.398, 2.394], [10.047, 3.901, 4.757], [8.013, 1.374, 9.357], [4.704, 4.94, 3.514], [0.082, 0.796, 10.11], [2.556, 5.912, 10.415], [7.694, 3.473, 7.374], [10.601, 10.776, 1.678], [9.411, 10.936, 7.087], [6.003, 10.941, 5.443], [2.843, 11.066, 9.654], [1.019, 3.139, 6.101], [1.319, 3.377, 10.781], [6.927, 3.598, 10.329], [5.053, 8.907, 7.338], [0.531, 6.927, 9.08], [0.917, 8.251, 2.566], [0.831, 0.235, 6.416], [5.452, 0.389, 8.355], [2.595, 4.485, 4.61], [10.775, 2.441, 2.025], [5.251, 9.707, 10.069], [9.557, 3.276, 10.841], [8.908, 5.795, 6.572], [3.738, 2.452, 10.536], [3.396, 10.873, 6.96], [7.422, 2.281, 4.47]], "Ta": [[0.598, 0.85, 2.767], [0.867, 3.527, 7.895], [4.044, 9.961, 8.642], [6.491, 2.712, 0.98], [4.132, 5.829, 5.225], [3.49, 4.327, 10.115], [10.939, 6.749, 2.855], [6.002, 8.998, 5.73], [6.607, 0.044, 9.712], [1.494, 7.44, 7.399], [8.708, 3.145, 9.186], [6.375, 5.411, 9.471], [7.741, 5.795, 2.545], [2.833, 8.679, 2.955], [7.154, 4.88, 6.289], [3.525, 3.277, 3.246], [2.307, 10.407, 5.584], [0.616, 4.688, 4.94], [2.073, 1.5, 10.453], [6.155, 9.271, 2.248], [9.128, 9.189, 7.726], [11.031, 10.186, 11.052], [8.083, 8.01, 10.736], [5.919, 1.223, 4.179], [10.984, 0.521, 8.025], [9.886, 6.117, 8.097]]}}, "run_times": ["melt and quench on the learned potential PET-MAD-S 1.6 (with VASP's single points, to correct its pressure), 6 runs (100 to 103 atoms): 5,307 to 13,793 s each on 4 vCPUs (AMD EPYC).", "r²SCAN+rVV10 relaxation in VASP, 6 runs (100 to 103 atoms): 647 to 2,402 s each on 16 vCPUs (AMD EPYC, Intel Xeon).", "r²SCAN response to a field in VASP, 4 runs (103 atoms): 2,523 to 3,669 s each on 16 vCPUs (AMD EPYC).", "r²SCAN+rVV10 force constants in VASP, 4 runs (103 atoms): 823 to 1,064 s each on 16 vCPUs (AMD EPYC).", "r²SCAN+rVV10 elastic constants in VASP, 6 runs (100 to 103 atoms): 1,241 to 3,061 s each on 16 vCPUs (AMD EPYC, Intel Xeon).", "HSE06 levels in VASP, 4 runs (103 atoms): 302 to 491 s each on 16 vCPUs (AMD EPYC).", "r²SCAN optical spectrum in VASP, 4 runs (103 atoms): 450 to 1,815 s each on 16 vCPUs (AMD EPYC).", "r²SCAN response to a field in VASP (again, by damped steps, as the Born charges had missed their sum rule) (103 atoms): 6,107 s on 16 vCPUs (AMD EPYC)."]}